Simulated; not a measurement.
{"formula": "C12H17ClFNO", "space_group": "P2_1", "property": "spin–orbit splittings at the band edges", "method": {"name": "r²SCAN with spin–orbit coupling", "program": "dft", "known_error": "In our tests on 11 semiconductors with no atom heavier than tellurium, r²SCAN's split-off energies were typically 5% under the measured ones (in Carrier and Wei, arXiv:cond-mat/0403409), while its gaps are usually too narrow, and its spin splittings have had only one test against measurement (Sakano et al., arXiv:1205.3005)."}, "notes": ["The bands, and so the gap, were made self-consistent with spin–orbit coupling, with no atom moved.", "Coordinates of k are in the reciprocal axes of the conventional cell.", "The remaining notes are on the crystal's structure and ground state.", "In a crystal of molecules, the gap in r²SCAN+rVV10 was typically 35 to 45% narrower than by G₀W₀ in our tests."], "values": {"r²SCAN_gap_without_the_coupling_eV": 4.39, "r²SCAN_gap_with_the_coupling_eV": 4.39, "valence_top_at": "near k = (0.08, 0, −0.46)", "conduction_bottom_at": "Γ", "valence_spin_splitting_meV": 0, "valence_spin_splitting_coefficient_α_eV_Å": "under 0.05", "conduction_spin_splitting_meV": 0, "conduction_spin_splitting_coefficient_α_eV_Å": "under 0.05"}, "structure": {"cell": {"a": 7.678, "b": 5.866, "c": 12.879, "beta": 96.36}, "sites": [["C", "2a", 0.037, 0, 0.1652], ["C", "2a", 0.0503, 0.443, 0.6508], ["C", "2a", 0.0926, 0.8566, 0.089], ["C", "2a", 0.1006, 0.4153, 0.7691], ["C", "2a", 0.1139, 0.2153, 0.1792], ["C", "2a", 0.1269, 0.8385, 0.3866], ["C", "2a", 0.188, 0.3285, 0.5923], ["C", "2a", 0.2221, 0.9234, 0.0281], ["C", "2a", 0.2459, 0.2843, 0.1201], ["C", "2a", 0.2816, 0.5229, 0.7979], ["C", "2a", 0.297, 0.1357, 0.0459], ["C", "2a", 0.418, 0.4012, 0.7417], ["H", "2a", 0.0344, 0.6889, 0.0769], ["H", "2a", 0.0436, 0.6255, 0.6314], ["H", "2a", 0.0743, 0.3318, 0.2376], ["H", "2a", 0.1143, 0.2317, 0.7842], ["H", "2a", 0.1545, 0.8585, 0.4717], ["H", "2a", 0.1639, 0.3592, 0.5084], ["H", "2a", 0.1892, 0.1452, 0.6067], ["H", "2a", 0.2428, 0.5447, 0.3672], ["H", "2a", 0.2298, 0.9305, 0.3511], ["H", "2a", 0.2657, 0.8131, 0.969], ["H", "2a", 0.2787, 0.7048, 0.7778], ["H", "2a", 0.3089, 0.449, 0.1322], ["H", "2a", 0.3209, 0.5081, 0.8816], ["H", "2a", 0.3903, 0.5755, 0.6016], ["H", "2a", 0.4276, 0.2213, 0.7632], ["H", "2a", 0.4519, 0.3063, 0.5898], ["H", "2a", 0.4532, 0.9802, 0.2429], ["O", "2a", 0.1229, 0.6047, 0.3579], ["N", "2a", 0.3692, 0.4099, 0.6264], ["Cl", "2a", 0.4943, 0.4048, 0.3958], ["F", "2a", 0.4261, 0.1993, 0.988]], "relaxed_in": "r²SCAN+rVV10", "starting_structure": "a measured one from the Crystallography Open Database"}, "ground_state": {"method": "r²SCAN+rVV10", "program": "dft", "energy_above_hull_meV_per_atom": 151, "magnetic_order": "none"}, "notes_on_the_results": {"notes": ["Without the coupling, neither edge is a threefold level that lies clear of the other bands, so no split-off energy is given.", "Spins at the valence edge: the band's two branches lie within 1 meV of each other. Near the zone-boundary point k = (0, 0, 0.5) they have no splitting that is linear in k, or one with a coefficient under 0.05 eV Å.", "Spins at the conduction edge: the band's two branches lie within 1 meV of each other. Near Γ they have no splitting that is linear in k, or one with a coefficient under 0.05 eV Å.", "The remaining notes are on the crystal's structure and ground state.", "Its volume ends 6% smaller than in the measured structure from which it began. The calculation leaves out thermal and zero-point expansion."]}, "run_times": {"this_property": ["r²SCAN single point, 2 runs (66 atoms): 10 s (18 k-points) and 23 s (80 k-points) on 16 vCPUs (AMD EPYC).", "r²SCAN single point with band energies, 2 runs (66 atoms, 18 k-points): 16 s (bands at 21 k-points) and 33 s (bands at 49 k-points) on 16 vCPUs (AMD EPYC).", "r²SCAN+SOC single point with band energies (66 atoms, 18 k-points, with a search for the band edges over many further k-points): 1.9 min on 16 vCPUs (AMD EPYC).", "Together these used 53 vCPU-minutes."]}}